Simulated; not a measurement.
{"formula": "BaMg3Pt", "space_group": "Pm-3m", "property": "electric field gradients and quadrupole couplings", "method": {"name": "r²SCAN", "program": "dft", "known_error": "In our tests on 74 crystals, none a known magnet or with a U, 83 quadrupole couplings lay typically 10% from the measured ones, but small ones can be far off, and in four salts with nearly degenerate d orbitals Fe's Mössbauer splittings were mostly 1.6 to 3 times too large."}, "notes": ["The gradients are for atoms at rest. Vzz is the tensor's principal value of largest size. A coupling is the size of eQVzz/h, for the isotope's tabulated quadrupole moment Q (Stone, IAEA, INDC(NDS)-0833, 2021).", "Spin–orbit coupling is left out, which can move the gradients at and beside Pt. In our tests it moved some heavy elements' by next to nothing, and Bi's in Bi₂Se₃ by over half.", "The gradients are those of the magnetic state, whose order, uneven filling of the orbitals or slight distortion can give a site a gradient or an asymmetry that the structure's symmetry forbids. Where it makes a site's atoms differ, the largest is given. An NQR line leaves out the hyperfine field of that order, which would split it.", "The remaining notes are on the crystal's structure and ground state.", "r²SCAN can give a metal moments that are too large, or that the real one lacks, and can choose the wrong order."], "structure": {"cell": {"a": 5.151}, "sites": [["Ba", "1a", 0, 0, 0], ["Mg", "3c", 0, 0.5, 0.5], ["Pt", "1b", 0.5, 0.5, 0.5]], "relaxed_in": "r²SCAN", "starting_structure": "a calculated one from the Alexandria database"}, "values": {"sites": {"Ba": {"Vzz_1e21_V_per_m2": 0.0}, "Mg": {"Vzz_1e21_V_per_m2": -3.87, "asymmetry": 0.0, "Vzz_axis": "along ⟨100⟩ (towards a neighbouring Pt)", "isotope": "25Mg", "quadrupole_coupling_size_MHz": 18.6, "highest_NQR_line_MHz": 5.59}, "Pt": {"Vzz_1e21_V_per_m2": 0.0}}}, "ground_state": {"method": "r²SCAN", "program": "dft", "energy_above_hull_meV_per_atom": 33, "magnetic_order": "ferromagnetic"}, "notes_on_the_results": {"notes": ["Among the atoms of Mg, Vzz lies along 3 different directions."]}, "run_times": {"this_property": ["r²SCAN single point with electric field gradients, 2 runs (5 atoms, spin-polarised): 44 s (1,372 k-points) and 69 s (2,916 k-points) on 4 vCPUs (AMD EPYC)."]}}